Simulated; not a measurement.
{"material": "monolayer ZrSe₂ on Rh(100)", "family": "contacts to monolayer semiconductors", "design": {"channel": "ZrSe2", "contact": "Rh", "face": "(100)"}, "system": "monolayer ZrSe₂ on Rh(100)", "channel": "ZrSe₂", "contact": "Rh", "contact_structure": "fcc", "contact_face": "(100)", "method": "One unstrained sheet on a slab of the contact, relaxed in r²SCAN+rVV10 by our DFT code, with 0.1 eV of Gaussian smearing, from a structure that the learned potential PET-MAD had chosen and relaxed. The free sheet's HSE06 band edges, with spin–orbit shifts from r²SCAN in VASP, are placed by the electrostatic potential at the sheet's innermost atoms. The values are the cells' weighted mean.", "check_against_measurements": {"summary": "Against published spectra of 18 monolayers on clean conductors (such as those of Bruix et al.), hole barriers were 0.20 eV off (root mean square, and 0.64 at worst), and the change from one channel to another 0.13 eV off, while three monolayer transistors' electron barriers (Xing et al. and Liu et al.) were 0.16 to 0.63 eV under the calculated ones. The change from one contact to another is much less sure: in those spectra it was 0.23 eV off, no better than predicting no change (0.20), and in devices, mostly of thicker flakes that were calculated as one sheet, it was 0.34 eV off against 0.42, a gain that rests on one laboratory's series, with only 5 of 14 large calculated changes measured at half their size or more. One more measured contact gave no result, as its relaxation didn't settle. A later comparison, with one spectrum each of MoSSe, WSSe, PtTe₂, phosphorene, arsenene and PbI₂ (such as that of Sakano et al.), was worse: their hole barriers were 0.38 eV off (0.73 for phosphorene), and a change of channel 0.41 eV, against 0.73 for predicting none. Beyond those, only the dichalcogenides of Mo and W, PtSe₂, InSe and GaSe were compared. The other properties, the metallic compounds and most of the other contacts weren't.", "properties": {"electron barrier": {"bar": "missed, with an error of 0.23 eV in a change of contact in spectra, against 0.20 for predicting no change, though it met the bar in devices and, over all the spectra, for a change of channel", "least_change_taken_as_resolved": "0.45 eV"}, "hole barrier": {"bar": "missed, with an error of 0.23 eV in a change of contact in spectra, against 0.20 for predicting no change, though it met the bar in devices and, over all the spectra, for a change of channel", "least_change_taken_as_resolved": "0.45 eV"}}, "failed": {"a barrier's change between two contacts, against spectra": "an error in a change of 0.23 eV, against a bar of 0.40 and 0.20 for predicting no change, though it beat that against devices"}}, "limits": "This is an ideal, clean and static contact to an undoped sheet, unlike a metal that is evaporated straight onto one. The free sheet's edges are moved rigidly, which leaves out the contact's screening of the gap and the mixing of their states. Barriers read from transistors can be far lower. Only pure Fe, Co and Ni have spin, and no charge density wave is looked for, though a contact's free top layer can relax into one. The sheet can shift one thin slab's work function by up to about 0.3 eV.", "caution": "Some of these results are doubtful; see the notes after them.", "definitions": "The electron barrier is the sheet's conduction edge less the Fermi level, and the hole barrier the Fermi level less its valence edge. The spacing is between the two facing planes of atoms. The work of separation parts the two without letting either relax.", "free_sheet": {"structure": "1T", "lattice_A": [3.792, 3.792], "ionisation_energy_eV": 6.015, "electron_affinity_eV": 4.972}, "values": {"electron_barrier_eV": 0.385, "hole_barrier_eV": 0.658, "work_function_of_slab_underside_eV": 5.201, "vacuum_level_change_on_adding_sheet_eV": -0.08, "rigid_work_of_separation_J_per_m2": 1.563, "spacing_between_outer_planes_A": 2.173}, "cells": [{"contact_thickness": "5 planes", "contact_strains": [0.0013, -0.009], "area_A2": 99.64, "weight": 0.5, "values": {"electron_barrier_eV": 0.388, "hole_barrier_eV": 0.654, "work_function_of_slab_underside_eV": 5.21, "vacuum_level_change_on_adding_sheet_eV": -0.094, "rigid_work_of_separation_J_per_m2": 1.553, "spacing_between_outer_planes_A": 2.169}, "largest_force_eV_per_A": 0.029, "structure_from_learned_potential": {"cell_A": [[3.792, 0.0, 0.0], [0.0, 26.274, 0.0], [0.0, 0.0, 26.937]], "symbols": ["Zr", "Se", "Se", "Zr", "Se", "Se", "Zr", "Se", "Se", "Zr", "Se", "Se", "Zr", "Se", "Se", "Zr", "Se", "Se", "Zr", "Se", "Se", "Zr", "Se", "Se", "Rh", "Rh", "Rh", "Rh", "Rh", "Rh", "Rh", "Rh", "Rh", "Rh", "Rh", "Rh", "Rh", "Rh", "Rh", "Rh", "Rh", "Rh", "Rh", "Rh", "Rh", "Rh", "Rh", "Rh", "Rh", "Rh", "Rh", "Rh", "Rh", "Rh", "Rh", "Rh", "Rh", "Rh", "Rh", "Rh", "Rh", "Rh", "Rh", "Rh", "Rh", "Rh", "Rh", "Rh", "Rh", "Rh", "Rh", "Rh", "Rh", "Rh", "Rh", "Rh", "Rh", "Rh", "Rh", "Rh", "Rh", "Rh", "Rh", "Rh", "Rh", "Rh", "Rh", "Rh", "Rh", "Rh", "Rh", "Rh", "Rh", "Rh"], "positions_A": [[2.876, 17.205, 18.341], [2.894, 19.453, 19.792], [4.754, 18.192, 16.671], [4.793, 20.458, 18.171], [4.699, 22.661, 19.74], [6.698, 21.607, 16.618], [2.786, 23.804, 18.22], [2.782, 25.91, 19.899], [4.663, 24.986, 16.675], [4.671, 27.08, 18.393], [4.721, 29.273, 19.937], [6.564, 28.133, 16.774], [2.829, 30.327, 18.344], [2.813, 32.586, 19.788], [4.743, 31.32, 16.677], [4.704, 33.591, 18.167], [4.816, 35.81, 19.707], [6.586, 34.73, 16.608], [2.94, 36.943, 18.176], [2.933, 39.036, 19.887], [4.851, 38.151, 16.657], [4.833, 40.227, 18.401], [4.78, 42.421, 19.936], [6.732, 41.279, 16.781], [1.886, 1.878, 14.5], [0.004, 0.008, 14.545], [1.911, 5.636, 14.494], [-0.014, 3.756, 14.561], [1.878, 9.39, 14.502], [0.03, 7.49, 14.555], [1.893, 13.143, 14.542], [-0.03, 11.237, 14.532], [1.909, 16.894, 14.562], [0.009, 15.015, 14.5], [1.866, 20.628, 14.558], [-0.016, 18.775, 14.494], [1.922, 24.379, 14.525], [0.014, 22.526, 14.501], [0.0, 1.877, 12.66], [1.896, 0.0, 12.66], [0.0, 5.63, 12.66], [1.896, 3.753, 12.66], [0.0, 9.384, 12.66], [1.896, 7.507, 12.66], [0.0, 13.137, 12.66], [1.896, 11.26, 12.66], [0.0, 16.89, 12.66], [1.896, 15.014, 12.66], [0.0, 20.644, 12.66], [1.896, 18.767, 12.66], [0.0, 24.397, 12.66], [1.896, 22.52, 12.66], [1.896, 1.877, 10.748], [0.0, 0.0, 10.748], [1.896, 5.63, 10.748], [0.0, 3.753, 10.748], [1.896, 9.384, 10.748], [0.0, 7.507, 10.748], [1.896, 13.137, 10.748], [0.0, 11.26, 10.748], [1.896, 16.89, 10.748], [0.0, 15.014, 10.748], [1.896, 20.644, 10.748], [0.0, 18.767, 10.748], [1.896, 24.397, 10.748], [0.0, 22.52, 10.748], [0.0, 1.877, 8.827], [1.896, 26.274, 8.827], [0.0, 5.63, 8.827], [1.896, 3.753, 8.827], [0.0, 9.384, 8.827], [1.896, 7.507, 8.827], [0.0, 13.137, 8.827], [1.896, 11.26, 8.827], [0.0, 16.89, 8.827], [1.896, 15.014, 8.827], [0.0, 20.644, 8.827], [1.896, 18.767, 8.827], [0.0, 24.397, 8.827], [1.896, 22.52, 8.827], [1.896, 1.877, 7.0], [0.0, 0.0, 7.0], [1.896, 5.63, 7.0], [0.0, 3.753, 7.0], [1.896, 9.384, 7.0], [0.0, 7.507, 7.0], [1.896, 13.137, 7.0], [0.0, 11.26, 7.0], [1.896, 16.89, 7.0], [0.0, 15.014, 7.0], [1.896, 20.644, 7.0], [0.0, 18.767, 7.0], [1.896, 24.397, 7.0], [0.0, 22.52, 7.0]]}, "structure_after_dft": {"cell_A": [[3.792, 0.0, 0.0], [0.0, 26.274, 0.0], [0.0, 0.0, 26.937]], "symbols": ["Zr", "Se", "Se", "Zr", "Se", "Se", "Zr", "Se", "Se", "Zr", "Se", "Se", "Zr", "Se", "Se", "Zr", "Se", "Se", "Zr", "Se", "Se", "Zr", "Se", "Se", "Rh", "Rh", "Rh", "Rh", "Rh", "Rh", "Rh", "Rh", "Rh", "Rh", "Rh", "Rh", "Rh", "Rh", "Rh", "Rh", "Rh", "Rh", "Rh", "Rh", "Rh", "Rh", "Rh", "Rh", "Rh", "Rh", "Rh", "Rh", "Rh", "Rh", "Rh", "Rh", "Rh", "Rh", "Rh", "Rh", "Rh", "Rh", "Rh", "Rh", "Rh", "Rh", "Rh", "Rh", "Rh", "Rh", "Rh", "Rh", "Rh", "Rh", "Rh", "Rh", "Rh", "Rh", "Rh", "Rh", "Rh", "Rh", "Rh", "Rh", "Rh", "Rh", "Rh", "Rh", "Rh", "Rh", "Rh", "Rh", "Rh", "Rh"], "positions_A": [[2.918, 17.199, 18.438], [2.891, 19.475, 19.818], [4.777, 18.138, 16.719], [4.787, 20.449, 18.187], [4.639, 22.702, 19.623], [6.692, 21.509, 16.58], [2.728, 23.779, 18.04], [2.733, 25.822, 19.859], [4.6, 25.092, 16.616], [4.622, 27.068, 18.461], [4.673, 29.249, 19.998], [6.507, 28.17, 16.845], [2.771, 30.33, 18.437], [2.796, 32.607, 19.821], [4.704, 31.273, 16.72], [4.692, 33.582, 18.194], [4.844, 35.845, 19.605], [6.578, 34.629, 16.577], [2.963, 36.911, 18.01], [2.956, 38.95, 19.848], [4.883, 38.243, 16.609], [4.859, 40.208, 18.464], [4.809, 42.389, 19.999], [6.767, 41.311, 16.847], [1.903, 1.876, 14.526], [0.002, 0.019, 14.492], [1.911, 5.639, 14.503], [-0.002, 3.752, 14.521], [1.872, 9.406, 14.506], [0.036, 7.474, 14.531], [1.894, 13.157, 14.489], [-0.037, 11.229, 14.563], [1.897, 16.889, 14.521], [-0.008, 15.014, 14.527], [1.86, 20.612, 14.534], [-0.015, 18.776, 14.504], [1.931, 24.367, 14.56], [0.023, 22.542, 14.502], [0.0, 1.877, 12.655], [1.896, 0.0, 12.655], [0.0, 5.63, 12.655], [1.896, 3.753, 12.655], [0.0, 9.384, 12.655], [1.896, 7.507, 12.655], [0.0, 13.137, 12.655], [1.896, 11.26, 12.655], [0.0, 16.89, 12.655], [1.896, 15.014, 12.655], [0.0, 20.644, 12.655], [1.896, 18.767, 12.655], [0.0, 24.397, 12.655], [1.896, 22.52, 12.655], [1.896, 1.877, 10.749], [0.0, 0.0, 10.749], [1.896, 5.63, 10.749], [0.0, 3.753, 10.749], [1.896, 9.384, 10.749], [0.0, 7.507, 10.749], [1.896, 13.137, 10.749], [0.0, 11.26, 10.749], [1.896, 16.89, 10.749], [0.0, 15.014, 10.749], [1.896, 20.644, 10.749], [0.0, 18.767, 10.749], [1.896, 24.397, 10.749], [0.0, 22.52, 10.749], [0.0, 1.877, 8.833], [1.896, 26.274, 8.833], [0.0, 5.63, 8.833], [1.896, 3.753, 8.833], [0.0, 9.384, 8.833], [1.896, 7.507, 8.833], [0.0, 13.137, 8.833], [1.896, 11.26, 8.833], [0.0, 16.89, 8.833], [1.896, 15.014, 8.833], [0.0, 20.644, 8.833], [1.896, 18.767, 8.833], [0.0, 24.397, 8.833], [1.896, 22.52, 8.833], [1.896, 1.877, 7.007], [0.0, 0.0, 7.007], [1.896, 5.63, 7.007], [0.0, 3.753, 7.007], [1.896, 9.384, 7.007], [0.0, 7.507, 7.007], [1.896, 13.137, 7.007], [0.0, 11.26, 7.007], [1.896, 16.89, 7.007], [0.0, 15.014, 7.007], [1.896, 20.644, 7.007], [0.0, 18.767, 7.007], [1.896, 24.397, 7.007], [0.0, 22.52, 7.007]]}}, {"contact_thickness": "6 planes", "contact_strains": [0.0013, -0.009], "area_A2": 99.64, "weight": 0.5, "values": {"electron_barrier_eV": 0.381, "hole_barrier_eV": 0.661, "work_function_of_slab_underside_eV": 5.192, "vacuum_level_change_on_adding_sheet_eV": -0.067, "rigid_work_of_separation_J_per_m2": 1.572, "spacing_between_outer_planes_A": 2.176}, "largest_force_eV_per_A": 0.026, "structure_from_learned_potential": {"cell_A": [[3.792, 0.0, 0.0], [0.0, 26.274, 0.0], [0.0, 0.0, 28.85]], "symbols": ["Zr", "Se", "Se", "Zr", "Se", "Se", "Zr", "Se", "Se", "Zr", "Se", "Se", "Zr", "Se", "Se", "Zr", "Se", "Se", "Zr", "Se", "Se", "Zr", "Se", "Se", "Rh", "Rh", "Rh", "Rh", "Rh", "Rh", "Rh", "Rh", "Rh", "Rh", "Rh", "Rh", "Rh", "Rh", "Rh", "Rh", "Rh", "Rh", "Rh", "Rh", "Rh", "Rh", "Rh", "Rh", "Rh", "Rh", "Rh", "Rh", "Rh", "Rh", "Rh", "Rh", "Rh", "Rh", "Rh", "Rh", "Rh", "Rh", "Rh", "Rh", "Rh", "Rh", "Rh", "Rh", "Rh", "Rh", "Rh", "Rh", "Rh", "Rh", "Rh", "Rh", "Rh", "Rh", "Rh", "Rh", "Rh", "Rh", "Rh", "Rh", "Rh", "Rh", "Rh", "Rh", "Rh", "Rh", "Rh", "Rh", "Rh", "Rh", "Rh", "Rh", "Rh", "Rh", "Rh", "Rh", "Rh", "Rh", "Rh", "Rh", "Rh", "Rh", "Rh", "Rh"], "positions_A": [[2.771, 10.191, 20.306], [2.827, 12.384, 21.85], [4.664, 11.243, 18.687], [4.728, 13.438, 20.256], [4.71, 15.693, 21.701], [6.641, 14.429, 18.588], [2.809, 16.699, 20.08], [2.908, 18.91, 21.634], [4.691, 17.842, 18.523], [4.82, 20.047, 20.108], [4.817, 22.144, 21.808], [6.732, 21.243, 18.577], [2.925, 23.325, 20.314], [2.871, 25.521, 21.849], [4.826, 24.376, 18.691], [4.759, 26.575, 20.254], [4.78, 28.831, 21.695], [6.636, 27.562, 18.583], [2.887, 29.833, 20.071], [2.796, 32.038, 21.641], [4.792, 30.989, 18.525], [4.675, 33.186, 20.126], [4.674, 35.29, 21.809], [6.554, 34.372, 18.584], [1.88, 1.885, 16.404], [0.012, 0.004, 16.47], [1.91, 5.636, 16.41], [-0.031, 3.738, 16.467], [1.9, 9.391, 16.454], [0.025, 7.489, 16.435], [1.883, 13.14, 16.47], [-0.009, 11.262, 16.41], [1.926, 16.874, 16.464], [0.015, 15.02, 16.405], [1.868, 20.624, 16.437], [-0.016, 18.774, 16.412], [1.904, 24.399, 16.41], [-0.005, 22.528, 16.454], [0.0, 1.877, 14.571], [1.896, 0.0, 14.571], [0.0, 5.63, 14.571], [1.896, 3.753, 14.571], [0.0, 9.384, 14.571], [1.896, 7.507, 14.571], [0.0, 13.137, 14.571], [1.896, 11.26, 14.571], [0.0, 16.89, 14.571], [1.896, 15.014, 14.571], [0.0, 20.644, 14.571], [1.896, 18.767, 14.571], [0.0, 24.397, 14.571], [1.896, 22.52, 14.571], [1.896, 1.877, 12.663], [0.0, 0.0, 12.663], [1.896, 5.63, 12.663], [0.0, 3.753, 12.663], [1.896, 9.384, 12.663], [0.0, 7.507, 12.663], [1.896, 13.137, 12.663], [0.0, 11.26, 12.663], [1.896, 16.89, 12.663], [0.0, 15.014, 12.663], [1.896, 20.644, 12.663], [0.0, 18.767, 12.663], [1.896, 24.397, 12.663], [0.0, 22.52, 12.663], [0.0, 1.877, 10.739], [1.896, 26.274, 10.739], [0.0, 5.63, 10.739], [1.896, 3.753, 10.739], [0.0, 9.384, 10.739], [1.896, 7.507, 10.739], [0.0, 13.137, 10.739], [1.896, 11.26, 10.739], [0.0, 16.89, 10.739], [1.896, 15.014, 10.739], [0.0, 20.644, 10.739], [1.896, 18.767, 10.739], [0.0, 24.397, 10.739], [1.896, 22.52, 10.739], [1.896, 1.877, 8.828], [0.0, 0.0, 8.828], [1.896, 5.63, 8.828], [0.0, 3.753, 8.828], [1.896, 9.384, 8.828], [0.0, 7.507, 8.828], [1.896, 13.137, 8.828], [0.0, 11.26, 8.828], [1.896, 16.89, 8.828], [0.0, 15.014, 8.828], [1.896, 20.644, 8.828], [0.0, 18.767, 8.828], [1.896, 24.397, 8.828], [0.0, 22.52, 8.828], [0.0, 1.877, 7.0], [1.896, 26.274, 7.0], [0.0, 5.63, 7.0], [1.896, 3.753, 7.0], [0.0, 9.384, 7.0], [1.896, 7.507, 7.0], [0.0, 13.137, 7.0], [1.896, 11.26, 7.0], [0.0, 16.89, 7.0], [1.896, 15.014, 7.0], [0.0, 20.644, 7.0], [1.896, 18.767, 7.0], [0.0, 24.397, 7.0], [1.896, 22.52, 7.0]]}, "structure_after_dft": {"cell_A": [[3.792, 0.0, 0.0], [0.0, 26.274, 0.0], [0.0, 0.0, 28.85]], "symbols": ["Zr", "Se", "Se", "Zr", "Se", "Se", "Zr", "Se", "Se", "Zr", "Se", "Se", "Zr", "Se", "Se", "Zr", "Se", "Se", "Zr", "Se", "Se", "Zr", "Se", "Se", "Rh", "Rh", "Rh", "Rh", "Rh", "Rh", "Rh", "Rh", "Rh", "Rh", "Rh", "Rh", "Rh", "Rh", "Rh", "Rh", "Rh", "Rh", "Rh", "Rh", "Rh", "Rh", "Rh", "Rh", "Rh", "Rh", "Rh", "Rh", "Rh", "Rh", "Rh", "Rh", "Rh", "Rh", "Rh", "Rh", "Rh", "Rh", "Rh", "Rh", "Rh", "Rh", "Rh", "Rh", "Rh", "Rh", "Rh", "Rh", "Rh", "Rh", "Rh", "Rh", "Rh", "Rh", "Rh", "Rh", "Rh", "Rh", "Rh", "Rh", "Rh", "Rh", "Rh", "Rh", "Rh", "Rh", "Rh", "Rh", "Rh", "Rh", "Rh", "Rh", "Rh", "Rh", "Rh", "Rh", "Rh", "Rh", "Rh", "Rh", "Rh", "Rh", "Rh", "Rh"], "positions_A": [[2.736, 10.172, 20.353], [2.787, 12.356, 21.89], [4.62, 11.269, 18.735], [4.678, 13.435, 20.327], [4.7, 15.706, 21.724], [6.609, 14.389, 18.618], [2.803, 16.692, 20.101], [2.942, 18.939, 21.548], [4.688, 17.757, 18.492], [4.851, 20.018, 19.968], [4.843, 22.074, 21.765], [6.771, 21.316, 18.526], [2.954, 23.31, 20.355], [2.904, 25.494, 21.89], [4.863, 24.409, 18.737], [4.805, 26.576, 20.328], [4.782, 28.845, 21.724], [6.666, 27.527, 18.618], [2.886, 29.83, 20.098], [2.75, 32.072, 21.557], [4.793, 30.901, 18.494], [4.633, 33.157, 19.983], [4.64, 35.215, 21.77], [6.504, 34.446, 18.529], [1.882, 1.884, 16.401], [0.002, -0.0, 16.423], [1.916, 5.646, 16.401], [-0.03, 3.728, 16.431], [1.898, 9.399, 16.401], [0.031, 7.48, 16.446], [1.894, 13.136, 16.423], [0.006, 11.258, 16.418], [1.926, 16.864, 16.43], [0.014, 15.021, 16.401], [1.864, 20.617, 16.447], [-0.02, 18.783, 16.403], [1.89, 24.396, 16.419], [-0.002, 22.536, 16.4], [0.0, 1.877, 14.553], [1.896, 0.0, 14.553], [0.0, 5.63, 14.553], [1.896, 3.753, 14.553], [0.0, 9.384, 14.553], [1.896, 7.507, 14.553], [0.0, 13.137, 14.553], [1.896, 11.26, 14.553], [0.0, 16.89, 14.553], [1.896, 15.014, 14.553], [0.0, 20.644, 14.553], [1.896, 18.767, 14.553], [0.0, 24.397, 14.553], [1.896, 22.52, 14.553], [1.896, 1.877, 12.664], [0.0, 0.0, 12.664], [1.896, 5.63, 12.664], [0.0, 3.753, 12.664], [1.896, 9.384, 12.664], [0.0, 7.507, 12.664], [1.896, 13.137, 12.664], [0.0, 11.26, 12.664], [1.896, 16.89, 12.664], [0.0, 15.014, 12.664], [1.896, 20.644, 12.664], [0.0, 18.767, 12.664], [1.896, 24.397, 12.664], [0.0, 22.52, 12.664], [0.0, 1.877, 10.746], [1.896, 26.274, 10.746], [0.0, 5.63, 10.746], [1.896, 3.753, 10.746], [0.0, 9.384, 10.746], [1.896, 7.507, 10.746], [0.0, 13.137, 10.746], [1.896, 11.26, 10.746], [0.0, 16.89, 10.746], [1.896, 15.014, 10.746], [0.0, 20.644, 10.746], [1.896, 18.767, 10.746], [0.0, 24.397, 10.746], [1.896, 22.52, 10.746], [1.896, 1.877, 8.842], [0.0, 0.0, 8.842], [1.896, 5.63, 8.842], [0.0, 3.753, 8.842], [1.896, 9.384, 8.842], [0.0, 7.507, 8.842], [1.896, 13.137, 8.842], [0.0, 11.26, 8.842], [1.896, 16.89, 8.842], [0.0, 15.014, 8.842], [1.896, 20.644, 8.842], [0.0, 18.767, 8.842], [1.896, 24.397, 8.842], [0.0, 22.52, 8.842], [0.0, 1.877, 7.018], [1.896, 26.274, 7.018], [0.0, 5.63, 7.018], [1.896, 3.753, 7.018], [0.0, 9.384, 7.018], [1.896, 7.507, 7.018], [0.0, 13.137, 7.018], [1.896, 11.26, 7.018], [0.0, 16.89, 7.018], [1.896, 15.014, 7.018], [0.0, 20.644, 7.018], [1.896, 18.767, 7.018], [0.0, 24.397, 7.018], [1.896, 22.52, 7.018]]}}], "notes_on_the_results": {"notes": ["the sheet is chemically bound, by over 1 J/m², so mixed states may lie in its gap, and the barriers only say where the free sheet's edges would lie"]}, "run_times": ["starting structure from the learned potential PET-MAD, 2 runs (94 to 108 atoms): 103 to 121 s each on 16 vCPUs (AMD EPYC).", "r²SCAN+rVV10 relaxation in our DFT code (94 atoms): 2,285 s on 16 vCPUs (Intel Xeon).", "r²SCAN+rVV10 single point in our DFT code, 2 runs (94 to 108 atoms): 211 to 247 s each on 60 vCPUs (AMD EPYC).", "r²SCAN+rVV10 single points on the whole and its two parts in our DFT code (94 atoms): 569 s on 16 vCPUs (AMD EPYC).", "r²SCAN+rVV10 relaxation in our DFT code (108 atoms): 989 s on 60 vCPUs (Intel Xeon).", "r²SCAN+rVV10 single points on the whole and its two parts in our DFT code (108 atoms): 644 s on 60 vCPUs (AMD EPYC)."]}